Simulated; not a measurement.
{"formula": "BaAs2O6", "space_group": "C2/c", "property": "point defect", "of": {"defect": "O vacancy", "site": ["O", "8f", 0.1834, 0.3844, 0.0374]}, "method": {"name": "DD-RSH-CAM supercell at one k-point, with the atoms held where r²SCAN left them after a search in PBEsol, and corrected for its size", "program": "VASP 6.6.1, with our DFT code for the band gap and the permittivities, and pydefect 0.10.1 for the correction", "known_error": "Seven anion vacancies' levels were 0.2 eV from measured ones on average."}, "notes": ["In our tests on nine oxides of Zn, Cd or main-group metals, DD-RSH-CAM's gap was always wider than the measured one, by 0.7 eV on average. So this gap may be too wide, and levels may lie nearer one edge or both than is given.", "The remaining notes are on the crystal's structure and ground state.", "A real form can lie above another if it is made at high pressure or temperature. DFT can also misrank two forms, as r²SCAN puts rutile above anatase, and hcp Co above bcc.", "The gap in r²SCAN is typically 20 to 30% too narrow, by our tests."], "caution": "Some of these results are doubtful; see the notes after them.", "values": {"host_band_gap_eV": 7.16, "stable_charges": null, "transition_levels": [{"charges": "+2/0", "above_valence_band_eV": 3.86, "below_conduction_band_eV": 3.3}, {"charges": "0/-2", "above_valence_band_eV": null, "below_conduction_band_eV": null}]}, "structure": {"cell": {"a": 7.358, "b": 17.848, "c": 4.991, "beta": 128.47}, "sites": [["Ba", "4e", 0, 0.1442, 0.25], ["As", "4e", 0, 0.5344, 0.25], ["As", "4e", 0, 0.6878, 0.25], ["O", "8f", 0.1443, 0.2678, 0.6459], ["O", "8f", 0.1776, 0.4695, 0.6059], ["O", "8f", 0.1834, 0.3844, 0.0374]], "relaxed_in": "r²SCAN", "starting_structure": "a calculated one from the Materials Project"}, "ground_state": {"method": "r²SCAN", "program": "our DFT code", "energy_above_hull_meV_per_atom": 10, "magnetic_order": "none"}, "notes_on_the_results": {"notes": ["Charges from +2 to −2 were calculated, in a supercell of 72 atoms whose images lie 9.8 Å apart. There, at one mean-value k-point, away from Γ, VASP relaxed 13 defect structures with PBEsol, and then, with r²SCAN, the best at each charge that the defect held. A relaxation stops, often at its first step in the second functional, once it is predicted to gain under 4 meV more in the first or 8 meV in the second, and that gain is counted. One that runs out of steps may have up to 50 meV left. The size correction (after Kumagai and Oba) uses a static permittivity of 9.1 to 10.0 by axis. Of three sites it is on the one that is lowest at a charge of +2, by 0.35 and 0.94 eV in PBEsol. Its other charges were started only there, and on another site its levels may differ.", "VASP then ran DD-RSH-CAM on five of the defect's structures and on the perfect cell, with the atoms held. Those are the states that were stable in r²SCAN or might become so, and the hybrid hasn't tested any other charge. The valence-band top is the perfect cell's highest level, moved by r²SCAN's step from its k-point to the true top, and the gap of 7.2 eV is DD-RSH-CAM's by our DFT code. DD-RSH-CAM's share of exact exchange falls from 100% at short range to 32% at long range, which is the inverse of the crystal's electronic permittivity, and is half way between at 0.3 Å.", "The study in r²SCAN has these doubts. At a charge of −2, but for the move of the conduction-band bottom to HSE06's, electrons are bound hardly more deeply than in the perfect crystal, if at all, and may lie on the host. So that charge isn't counted. Whether a charge more negative than 0 is stable isn't known, since that turns on an energy that this method can't give. The hybrid ran only on its structures, so a level beside a charge of −2 isn't settled here either.", "As the Fermi level rises through the gap, the defect's charge seems to go from +2 to 0, then −2. (+2/0) lies 3.86 eV above the valence-band top and 3.30 eV below the conduction-band bottom. It takes more than one electron at once (negative U), and there the charge +1 lies 0.28 eV higher. (0/−2) isn't settled, and came out 5.24 eV above the valence-band top and 1.92 eV below the conduction-band bottom. It takes more than one electron at once (negative U), and there the charge −1 lies 0.36 eV higher.", "Counting from the valence-band top, the study from r²SCAN's energies, in HSE06's gap of 5.0 eV, has (+2/0) at 2.27 eV; (0/−2) at 3.64 eV. That puts (+2/0) 2.73 eV and (0/−2) 1.36 eV below HSE06's conduction-band bottom. Not all of that study's levels are settled.", "At a charge of +2, its 2 nearest As (at first 1.77 to 1.89 Å away) move by 0.3 to 0.7 Å outwards. At a charge of 0, its 2 nearest As (at first 1.77 to 1.89 Å away) move by up to 0.2 Å outwards and 0.2 Å inwards. At a charge of −2, its 2 nearest As (at first 1.77 to 1.89 Å away) move about 0.1 Å inwards.", "At a charge of 0, DD-RSH-CAM leaves a force of 1.8 eV/Å, net of any in the perfect cell, on an atom, so that state might gain up to some tenths of an eV by relaxing.", "The remaining notes are on the crystal's structure and ground state.", "The crystal lies 10 meV per atom above another structure of this formula, one built by analogy with a form of SrAs₂O₆, in space group P6_3/mcm."]}, "run_times": {"this_property": ["Our DFT code, r²SCAN DFPT permittivity and Born charges with their ground state (18 atoms, 36 k-points, further k-points of its own for the field's response): 17 s on 16 vCPUs (AMD EPYC).", "Our DFT code, RPA@r²SCAN dielectric matrix at one q-point with its ground state (18 atoms, 3 k-points, 1,070 empty bands, 150 eV screening cutoff): 24 s on 16 vCPUs (AMD EPYC).", "Our DFT code, DD-RSH-CAM single point (18 atoms, 24 k-points): 54 s on 16 vCPUs (AMD EPYC).", "Our DFT code, r²SCAN single point (18 atoms, 36 k-points): 9 s on 4 vCPUs (AMD EPYC).", "Our DFT code, HSE06 single point (18 atoms, 24 k-points): 38 s on 16 vCPUs (AMD EPYC).", "Our DFT code, r²SCAN single point with band energies (18 atoms, 72 k-points, bands at 4 k-points): 16 s on 4 vCPUs (AMD EPYC).", "Our DFT code, r²SCAN DFPT Γ-point phonons, permittivity and Born charges with their ground state (18 atoms, 36 k-points, further k-points of its own for the field's response): 40 s on 16 vCPUs (AMD EPYC).", "pydefect, finite-size charge corrections, 19 runs: 2 to 3 s each on 4 vCPUs, summing to 49 s.", "Its runs, timed or not, include those on the perfect crystal, and the semilocal search for the defect's structures."]}}